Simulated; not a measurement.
{"formula": "WCl4", "space_group": "C2/m", "property": "relaxed structure and ground state", "method": {"name": "LDA", "program": "dft", "in_general": "The crystal is relaxed with density functional theory in a plane-wave PAW code, using LDA, the local density approximation, with spin. DFT starts from a learned potential's guess (PET-MAD or PET-OMat) where that lies near the starting structure, and from the starting structure too where the guess goes far. A few collinear magnetic orders are tried wherever a moment survives, and the relaxation keeps the starting symmetry unless such an order lowers it. All this is at 0 K, for perfectly ordered crystals, without zero-point energy, spin–orbit coupling, a Hubbard U or long-range dispersion forces.", "caveats": ["Its PAW files were made for PBE, and in tests two programs' LDA formation energies typically differed by 0.01 eV per atom, and by 0.02 in oxides."]}, "values": {"volume_Å3_per_atom": 21.36, "density_g_per_cm3": 5.06, "formation_energy_eV_per_atom": -1.11, "band_gap_eV": 0.0, "magnetic_order": "none"}, "structure": {"cell": {"a": 11.347, "b": 6.343, "c": 7.942, "beta": 131.65}, "sites": [["W", "4g", 0, 0.2072, 0], ["Cl", "4i", 0.2263, 0, 0.1883], ["Cl", "4i", 0.3107, 0, 0.8424], ["Cl", "8j", 0.0299, 0.2378, 0.312]], "relaxed_in": "LDA", "starting_structure": "a calculated one from the Materials Project", "before_relaxation": {"space_group": "C2/m", "cell": {"a": 12.186, "b": 6.467, "c": 8.289, "beta": 130.82}, "sites": [["W", "4g", 0, 0.2036, 0], ["Cl", "4i", 0.212, 0, 0.1833], ["Cl", "4i", 0.3233, 0, 0.8472], ["Cl", "8j", 0.0216, 0.2383, 0.295]]}}, "notes_on_the_results": {"notes": ["Relaxed WCl₄: space group C2/m, 10 atoms in the primitive cell, 21.36 Å³ per atom, 5.06 g/cm³", "Neighbours: W has 6 Cl (2 at 2.27, 2 at 2.34 and 2 at 2.46 Å) and 1 W at 2.63 Å [WCl₆ octahedron, angles 82 to 111°]. Cl1 has 2 W at 2.34 Å (69° apart). Cl2 has 2 W at 2.46 Å (98° apart). Cl3 has 1 W at 2.27 Å.", "The strongest bonds, judged by their lengths, form chains, and the shortest contact between those is Cl–Cl at 3.33 Å.", "Formation energy: −1.110 eV per atom, from bcc W (space group Im-3m) and Cl₂ molecules.", "Magnetism: no moments. No lower state came from starting with parallel or opposed spins.", "Band gap (LDA): none, or under 0.05 eV, as the valence and conduction bands touch or nearly do. The density of states at the Fermi level, averaged over about 0.1 eV, is 0.26 per eV per atom."]}, "run_times": {"this_calculation": ["LDA single point, 10 runs: from 5 s (10 atoms, 128 k-points, light settings) to 18 s (20 atoms, 48 k-points, spin-polarised, light settings) on 4 vCPUs (AMD EPYC), summing to 1.8 min.", "LDA single point, 2 runs (20 atoms, 64 k-points, spin-polarised, light settings): 8 to 11 s each on 16 vCPUs.", "LDA relaxation (10 atoms, 100 k-points, 9 steps): 14 s on 4 vCPUs (AMD EPYC).", "LDA relaxation, 2 runs (10 atoms): 10 s (180 k-points, 5 steps) and 10 s (448 k-points, 2 steps) on 16 vCPUs.", "LDA single point with band energies (10 atoms, 6×6×6 k-mesh, bands at 300 k-points): 7 s on 16 vCPUs (AMD EPYC).", "LDA single point with band energies (10 atoms, 6×6×6 k-mesh, bands at 30 k-points): 17 s on 4 vCPUs (AMD EPYC).", "Together these used 22 vCPU-minutes."]}}